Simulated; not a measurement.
{"title": "Pt dissolved in ZrB₂", "series": ["Guests in ZrB₂, between the sites", "Guests in ZrB₂, on the B site", "Guests in ZrB₂, on the Zr site", "Pt in conducting borides, oxides and phosphides, between the sites", "Pt in conducting borides, oxides and phosphides, on a metal's site", "Pt in conducting borides, oxides and phosphides, on a non-metal's site"], "method": "Plane-wave PAW DFT in our DFT code, in a neutral periodic cell of the ideal crystal, of fixed size, at 0 K, with no zero-point energy or spin–orbit coupling. The learned potentials PET-MAD-S 1.6 and PET-OMat-S 1.0 proposed starting structures, and give none of the values. r²SCAN relaxed them with quicker settings: a 2×2×2 k-mesh, a smearing of 0.2 eV, coarser grids, larger cores for a host's late metals, and plane waves that fade out around 390 eV. r²SCAN's energies are single points at those structures, on a 5×5×5 mesh (interpolated from a coarser one) with that cutoff at 570 eV and a search for lower electronic and magnetic states, and are extrapolated from a smearing of 0.1 eV to none. PBEsol, RPBE and optB86b-vdW gave single points on the coarse mesh, with spin only where r²SCAN has moments and with those structures stretched to each one's own lattice, and take r²SCAN's correction for the mesh.", "definitions": "A solution energy is that of putting one guest atom in the crystal, and is positive where that costs energy. The guest comes from face-centred cubic Pt. A removed host atom goes to a reservoir at either of two limits. Each is where the host meets that pure element (hexagonal close-packed Zr; α-rhombohedral B) or, if that comes first, where the other element's vacancies cost nothing. Each method has its own limits, which are named as in r²SCAN. These are outer bounds, which ignore antisites, the host's other compounds and any that the guest would form. A relaxation volume is by how much the defect would swell the crystal at a fixed shape (which the bulk modulus also assumes), from the cell's pressure. The strain energy is roughly what that swelling would take off the solution energy, and hasn't been taken off. A route's highest saddle includes the making of any vacancy, and so is its activation energy in equilibrium, along its easiest direction. Routes and sites that aren't listed aren't compared, and may be lower.", "known_errors": "These solution energies haven't been checked against measurements. Interstitials' barriers in compounds haven't been checked against measurements. In compounds, activation energies were on average 51% off the measured ones, and 9 of 10 were too high. That misses our mark for the values. In tests, a final mesh 1.6 times as dense moved 9 solution energies by 0.03 eV on average (0.9% of their size, and 0.06 eV at most). Cells of twice the size moved 15 solution energies by 0.05 eV on average (1.4% of their size, and 0.19 eV at most). VASP in our DFT code's place moved 9 solution energies by 0.01 eV on average (0.3% of their size, and 0.03 eV at most).", "doubts": ["Some of these results are doubtful; see the notes after them."], "host": {"name": "ZrB₂", "structure": "AlB₂ type", "space_group": "P6/mmm (191)", "r²SCAN lattice constants, Å": [3.168, 3.168, 3.551], "r²SCAN bulk modulus, GPa": 243, "supercell": "192 sites, at least 12.67 Å from their images", "formation energy, eV per atom": {"r²SCAN": -1.07, "PBEsol": -1.08, "RPBE": -1.0, "optB86b-vdW": -1.05}, "r²SCAN mean Bader charges, e": {"Zr": 1.65, "B": -0.83}, "r²SCAN chemical potentials, in eV from the pure elements'": {"Zr-rich": {"Zr": 0.0, "B": -1.6}, "B-rich": {"Zr": -3.2, "B": 0.0}}}, "sites": {"on the Zr site": {"solution energy, eV": {"against pure Zr": {"r²SCAN": 5.56, "PBEsol": 5.59, "RPBE": 5.26, "optB86b-vdW": 5.52}, "Zr-rich": {"r²SCAN": 5.56, "PBEsol": 5.59, "RPBE": 5.26, "optB86b-vdW": 5.52}, "B-rich": {"r²SCAN": 2.36, "PBEsol": 2.34, "RPBE": 2.27, "optB86b-vdW": 2.36}}, "agreement": "r²SCAN, PBEsol, RPBE and optB86b-vdW put its value against pure Zr from 5.26 to 5.59 eV, a spread of 6% of r²SCAN's value.", "in r²SCAN": {"guest's nearest atoms' distances, Å": {"B": [2.27, 2.27, 2.27, 2.27, 2.27, 2.27]}, "guest's Bader charge, e": -0.48, "guest's Bader volume, Å³": 17.4, "guest's moment, μB": 0.0, "relaxation volume, Å³": 0.9, "those distances in the perfect crystal, Å": {"B": [2.55, 2.55, 2.55, 2.55, 2.55, 2.55, 2.55, 2.55, 2.55, 2.55, 2.55, 2.55], "Zr": [3.17, 3.17, 3.17, 3.17, 3.17, 3.17]}, "guest's distance from the site, Å": 0.57, "largest move of a host atom, Å": 0.09, "strain energy of the fixed cell, eV": 0.0, "atoms around the guest (x y z from it, Å)": "B 0.00 -1.86 -1.29; B -1.61 -0.93 -1.29; B 1.61 0.93 -1.29; B 0.00 1.86 -1.29; B 1.62 -0.93 -1.29; B -1.62 0.93 -1.29; B 0.00 -1.81 2.38; B -1.57 -0.91 2.38; B 1.57 0.91 2.38; B 0.00 1.81 2.38; B 1.57 -0.91 2.38; B -1.57 0.91 2.38; Zr 0.00 0.00 -3.03; Zr 1.56 -2.70 0.57; Zr -3.12 0.00 0.57; Zr 3.12 0.00 0.57; Zr -1.56 2.71 0.57; Zr -1.56 -2.71 0.57; Zr 1.56 2.71 0.57"}}, "on the B site": {"solution energy, eV": {"against pure B": {"r²SCAN": 3.49, "PBEsol": 3.77, "RPBE": 3.55, "optB86b-vdW": 3.71}, "Zr-rich": {"r²SCAN": 1.89, "PBEsol": 2.15, "RPBE": 2.05, "optB86b-vdW": 2.13}, "B-rich": {"r²SCAN": 3.49, "PBEsol": 3.77, "RPBE": 3.55, "optB86b-vdW": 3.71}}, "agreement": "r²SCAN, PBEsol, RPBE and optB86b-vdW put its value against pure B from 3.49 to 3.77 eV, a spread of 8% of r²SCAN's value.", "in r²SCAN": {"guest's nearest atoms' distances, Å": {"B": [2.05, 2.05, 2.05], "Zr": [2.65, 2.65, 2.65, 2.65, 2.65, 2.65]}, "guest's Bader charge, e": -1.77, "guest's Bader volume, Å³": 18.3, "guest's moment, μB": 0.0, "relaxation volume, Å³": 17.7, "those distances in the perfect crystal, Å": {"B": [1.83, 1.83, 1.83]}, "guest's distance from the site, Å": 0.0, "largest move of a host atom, Å": 0.22, "strain energy of the fixed cell, eV": 0.12, "atoms around the guest (x y z from it, Å)": "B -1.78 1.02 0.00; B 0.00 -2.05 0.00; B 1.78 1.02 0.00; Zr 1.64 -0.95 1.85; Zr 1.64 -0.95 -1.85; Zr 0.00 1.90 1.85; Zr -1.64 -0.95 1.85; Zr 0.00 1.90 -1.86; Zr -1.64 -0.95 -1.86; B 1.59 -2.80 0.00; B 3.22 0.02 0.00; B -1.59 -2.80 0.00; B -1.63 2.78 0.00; B -3.22 0.02 0.00; B 1.63 2.78 0.00"}}, "added, as an interstitial": {"solution energy, eV": {"r²SCAN": 7.09, "PBEsol": 7.43, "RPBE": 7.02, "optB86b-vdW": 7.23}, "agreement": "r²SCAN, PBEsol, RPBE and optB86b-vdW put it from 7.02 to 7.43 eV, a spread of 6% of r²SCAN's value.", "in r²SCAN": {"form": "The guest is on a site of B, 0.07 Å from its centre. Empty or shared site: B (1.8 Å from the guest). An atom of B (2.1 Å from the guest) lies off the sites, 1.46 Å from an atom of B. An atom of B (2.1 Å from the guest) lies off the sites, 1.46 Å from an atom of B.", "guest's nearest atoms' distances, Å": {"B": [2.07, 2.07, 2.07, 2.07], "Zr": [2.67, 2.67, 2.69, 2.69, 2.69, 2.69]}, "guest's moment, μB": 0.0, "relaxation volume, Å³": 29.6, "atoms around the guest (x y z from it, Å)": "B 1.32 -1.60 0.00; B 2.04 -0.34 0.00; B -0.04 2.07 0.00; B -1.81 -1.00 0.00; Zr -1.68 0.97 -1.84; Zr -1.68 0.97 1.84; Zr -0.11 -1.91 -1.89; Zr 1.60 1.05 1.89; Zr -0.11 -1.91 1.89; Zr 1.60 1.05 -1.89; B 1.56 2.86 0.00; B -1.70 -2.78 0.00; B -1.64 2.82 0.00; B -3.26 0.00 0.00; B 1.45 -3.11 0.00; B 3.42 0.30 0.00", "strain energy of the fixed cell, eV": 0.34}}}, "compared": {"Zr-rich": {"lowest of these sites": {"r²SCAN": "B site", "PBEsol": "B site", "RPBE": "B site", "optB86b-vdW": "B site"}, "each route's highest saddle over the guest on its lowest site, eV": {"as an interstitial": {"r²SCAN": 9.63, "PBEsol": 9.59, "RPBE": 9.17, "optB86b-vdW": 9.43}, "by Zr vacancies": {"r²SCAN": 12.89, "PBEsol": 13.34, "RPBE": 12.13, "optB86b-vdW": 12.78}}, "lowest of these routes": {"r²SCAN": "as an interstitial", "PBEsol": "as an interstitial", "RPBE": "as an interstitial", "optB86b-vdW": "as an interstitial"}}, "B-rich": {"lowest of these sites": {"r²SCAN": "Zr site", "PBEsol": "Zr site", "RPBE": "Zr site", "optB86b-vdW": "Zr site"}, "each route's highest saddle over the guest on its lowest site, eV": {"as an interstitial": {"r²SCAN": 9.16, "PBEsol": 9.39, "RPBE": 8.96, "optB86b-vdW": 9.2}, "by Zr vacancies": {"r²SCAN": 6.02, "PBEsol": 6.66, "RPBE": 5.94, "optB86b-vdW": 6.23}}, "lowest of these routes": {"r²SCAN": "by Zr vacancies", "PBEsol": "by Zr vacancies", "RPBE": "by Zr vacancies", "optB86b-vdW": "by Zr vacancies"}}}, "notes_on_the_results": {"doubts": ["In r²SCAN the guest and a vacancy on the Zr sites still repel by 0.22 eV when 5.49 Å apart. If that comes from the cell's size, that site's solution, binding and activation energies are off by up to as much.", "The route as an interstitial has doubts, which its own record lists.", "The route by Zr vacancies has doubts, which its own record lists."]}, "run_times": ["r²SCAN relaxation of the perfect supercell, in our DFT code (192 atoms): 78 s on 16 vCPUs (AMD EPYC).", "r²SCAN single points at the full cutoff, on the fine mesh with a search for lower electronic states, and on the coarse mesh, in our DFT code, 7 runs (192 to 193 atoms): 40 to 53 s each on one H100.", "single points in PBEsol, RPBE, optB86b-vdW, in our DFT code, 4 runs (192 to 193 atoms): 13 to 50 s each on one H100.", "relaxations of a reference crystal or molecule in each functional, in our DFT code, 8 runs (1 to 36 atoms): 13 to 83 s each on 8 vCPUs (AMD EPYC, Intel Xeon).", "a search for single sites' forms with the learned potential PET-OMat-S 1.0, which only proposes structures, 2 runs (192 atoms): 130 to 312 s each on 4 vCPUs (AMD EPYC).", "r²SCAN relaxations of one site, in our DFT code, 2 runs (192 atoms): 117 to 270 s each on 8 vCPUs (AMD EPYC).", "a search for forms and paths with the learned potential PET-OMat-S 1.0, which only proposes structures (193 atoms): 7,956 s on 8 vCPUs (AMD EPYC).", "a stretch of the search for the lowest path, which is many r²SCAN relaxations and elastic bands, in our DFT code, 3 runs (193 atoms): 439 to 2,706 s each on one H100.", "a search for forms and paths with the learned potential PET-MAD-S 1.6, which only proposes structures (193 atoms): 10,167 s on 8 vCPUs (AMD EPYC)."]}